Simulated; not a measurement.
{"formula": "C11H12N2O3S", "space_group": "P-1", "property": "band gap", "method": {"name": "HSE06, without phonons or spin–orbit coupling, but for the values that name the coupling", "program": "dft", "known_error": ""}, "notes": ["HSE06's band edges were sought on its k-mesh, at points where the ground state's bands lie at or near their edges, and where its own levels pointed to a narrower gap. So a place that symmetry doesn't fix is usually taken from those bands, and is only rough.", "Coordinates of k are in the reciprocal axes of the conventional cell."], "structure": {"cell": {"a": 6.931, "b": 8.055, "c": 10.58, "alpha": 87.19, "beta": 76.15, "gamma": 71.47}, "sites": [["C", "2i", 0.1203, 0.482, 0.1239], ["C", "2i", 0.1766, 0.0574, 0.8309], ["C", "2i", 0.173, 0.1141, 0.705], ["C", "2i", 0.198, 0.883, 0.8596], ["C", "2i", 0.1909, 0.9967, 0.6079], ["C", "2i", 0.2185, 0.7648, 0.7626], ["C", "2i", 0.2157, 0.8209, 0.6358], ["C", "2i", 0.2408, 0.6893, 0.5352], ["C", "2i", 0.2988, 0.3966, 0.1903], ["C", "2i", 0.3092, 0.2111, 0.2286], ["C", "2i", 0.343, 0.6398, 0.2949], ["H", "2i", -0.0305, 0.5061, 0.1932], ["H", "2i", 0.1358, 0.6057, 0.0842], ["H", "2i", 0.1301, 0.3969, 0.0443], ["H", "2i", 0.1673, 0.1474, 0.9066], ["H", "2i", 0.1583, 0.2494, 0.6812], ["H", "2i", 0.2044, 0.8389, 0.9576], ["H", "2i", 0.1851, 0.0448, 0.5112], ["H", "2i", 0.2428, 0.6276, 0.7831], ["H", "2i", 0.232, 0.4563, 0.3948], ["H", "2i", 0.3539, 0.8432, 0.3931], ["H", "2i", 0.3545, -0.011, 0.1515], ["H", "2i", 0.4458, 0.3886, 0.1197], ["O", "2i", 0.2051, 0.55, 0.5616], ["O", "2i", 0.3016, 0.1584, 0.3386], ["O", "2i", 0.3301, 0.1137, 0.126], ["N", "2i", 0.2856, 0.4968, 0.3039], ["N", "2i", 0.3112, 0.7332, 0.4081], ["S", "2i", 0.4557, 0.7114, 0.1526]], "relaxed_in": "r²SCAN+rVV10", "starting_structure": "a measured one from the Crystallography Open Database"}, "values": {"band_gap_eV": 3.96, "gap_type": "indirect", "valence_top_at": "Γ", "conduction_bottom_at": "zone-boundary point k = (0, 0.5, 0)", "least_direct_gap_eV": 3.99, "least_direct_gap_at": "near k = (0.39, 0, −0.17)", "band_gap_with_spin_orbit_eV": 3.96}, "ground_state": {"method": "r²SCAN+rVV10", "program": "dft", "energy_above_hull_meV_per_atom": 168, "band_gap_eV": 3.08, "magnetic_order": "none"}, "notes_on_the_results": {"notes": ["Spin–orbit coupling doesn't change the gap in r²SCAN on this structure, and so is taken not to change HSE06's.", "The remaining notes are on the crystal's structure and ground state.", "Its volume ends 8% smaller than in the measured structure from which it began. The calculation leaves out thermal and zero-point expansion."]}, "run_times": {"this_property": ["HSE06 single point with band energies (58 atoms, 12 k-points, bands at 7 k-points): 40 s on 16 vCPUs (Intel Xeon).", "r²SCAN single point, 2 runs (58 atoms): 10 s (18 k-points) and 29 s (80 k-points) on 16 vCPUs (Intel Xeon).", "r²SCAN single point with band energies, 2 runs (58 atoms, 18 k-points): 18 s (bands at 46 k-points) and 32 s (bands at 93 k-points) on 16 vCPUs (Intel Xeon).", "r²SCAN+SOC single point with band energies (58 atoms, 18 k-points, with a search for the band edges over many further k-points): 30 s on 16 vCPUs (Intel Xeon).", "Together these used 42 vCPU-minutes.", "Of these, the runs added for a study of the band edges with spin–orbit coupling (methods run: r²SCAN, r²SCAN+SOC) used 32 vCPU-minutes.", "A calculation may also rest on runs that weren't added for it."]}}